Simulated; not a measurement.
{"formula": "Sn4Bi2Sb", "space_group": "R-3m", "property": "optical response and colour of a metal", "method": {"name": "r²SCAN+rVV10", "program": "dft", "known_error": "In our tests on 21 metals, its reflectance near 633 nm missed the measured one by 4 percentage points in the median, but by 19 to 28 in copper, TiN and AuAl₂, and in an earlier test by 38 in VN."}, "notes": ["The spectrum is that of independent particles, without local fields or spin–orbit coupling. The free electrons' damping isn't calculated, but taken as 0.1 eV. The transitions between bands are smeared by 0.1 eV, and their lifetimes, which would smooth peaks and dips, are left out.", "A reflectance is a flat surface's at normal incidence, and the colour is that of its mirror reflection in daylight. They and ε are means over polarisations. The film is free-standing and has that mean ε, and the sunlight is AM1.5G. The sphere is far smaller than the wavelength, and a value for a range is a mean over photon energy.", "The lowest plasmon is taken as the first energy at which ε₁ rises through zero with an ε₂ under 2, or under 5 if that zero is sharp. The strongest peak of energy loss can lie far higher."], "structure": {"cell": {"a": 4.39, "c": 37.988}, "sites": [["Sn", "6c", 0, 0, 0.142], ["Sn", "6c", 0, 0, 0.2888], ["Bi", "6c", 0, 0, 0.4307], ["Sb", "3a", 0, 0, 0]], "relaxed_in": "r²SCAN+rVV10", "starting_structure": "a calculated one from the Open Quantum Materials Database"}, "values": {"unscreened_plasma_energy_of_free_electrons_eV": 6.3, "least_unscreened_plasma_energy_over_polarisations_eV": 5.13, "polarisation_of_plasmon_and_onset": "across c", "lowest_plasmon_eV": 5.03, "interband_onset_eV": null, "reflectance_percent": {"450 nm": 90, "550 nm": 90, "633 nm": 89, "650 nm": 89}, "permittivity_at_633_nm": {"ε1": -41, "ε2": 16}, "interband_ε2": {"0.5 eV": 141, "0.75 eV": 215, "1 eV": 113, "1.25 eV": 67, "1.5 eV": 41, "2 eV": 15, "3 eV": 3.3, "5 eV": 2.1}, "plasmonic_quality_−ε1/ε2_at_633_nm": 2.5, "colour_CIELAB": {"L*": 96, "a*": 0, "b*": 0, "C*": 0}, "sunlight_absorbed_by_an_opaque_piece_percent": 12, "daylight_through_a_10_nm_film_percent": 16, "width_of_hyperbolic_range_eV": 0.0, "absorption_of_a_small_sphere_in_water_um2_per_um3": {"400 to 700 nm": 4.1, "700 to 1350 nm": 1.1}, "mean_interband_ε2_from_800_to_2500_nm": 120}, "ground_state": {"method": "r²SCAN+rVV10", "program": "dft", "energy_above_hull_meV_per_atom": 53, "magnetic_order": "none"}, "notes_on_the_results": {"notes": ["The free electrons' plasma energy is 6.30 eV (6.8 across c and 5.1 along c). The plasmon is given for light polarised across c, where the crystal conducts best. With the transitions between bands, the lowest plasmon lies at 5.03 eV, where that polarisation's ε₁ rises through zero and ε₂, with the free electrons' part, is 2.4. With such a loss a zero counts only if its width is under a fifth of its energy, and this one's width is 0.73 eV. By axis, the lowest plasmons are: 5.03 eV across c and none under 8 eV (a zero at 0.38 eV is too damped) along c.", "Up to 8 eV, the mean ε₂ of the transitions between bands has local peaks of 227 at 0.7 eV and 6.2 at 5.9 eV. For light polarised across c, the ε₂ of the transitions between bands is already over 1 at 0.3 eV, the lowest energy that is looked at, so no onset is given. A clear window, in which it stays under 1 just above the plasmon, is looked for only where the plasmon lies under 5 eV.", "Between 0.5 and 5 eV, a small sphere of it in water absorbs with its most prominent peak at 4.52 eV, where its cross-section for each volume is 383 μm² per μm³ and ε is −3.6 + 1.2i. The sphere's plasmon needs ε₁ near −3.5 and a small ε₂.", "From 0.39 eV to 0.71 eV, ε₁ is negative for one polarisation and positive for another, and that is the widest of several such stretches. But to count as hyperbolic it has to be larger in size than ε₂ in both, and no such range is 0.05 eV wide. Within that stretch it comes nearest at 0.45 eV, where ε is −79 + 162i across c and 70 + 138i along c."]}, "run_times": {"this_property": ["r²SCAN+rVV10 single point with independent-particle optics (7 atoms, 392 k-points, 110 bands, k·p interpolation between the k-points): 73 s on 4 vCPUs (AMD EPYC)."]}}